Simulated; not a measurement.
{"material": "amorphous SiO₂/largely crystalline HfO₂ with an oxide layer of 50% Dy and 50% Sn", "family": "dipole layers between amorphous silica and largely crystalline hafnia", "design": {"dopant": "Sn", "codopant": "Dy", "share": 50}, "added_cations_1e14_per_cm2": {"Dy": 3.63, "Sn": 3.63}, "method": "Learned potentials made this structure. NEP89 quenched the two films, and PET-MAD relaxed them, and then, with every mass set to 25 u, melted the middle of the stack at 5000 K, held it at 3200 K for 4.5 ps, cooled it to 1400 K in 9 ps and then to 100 K, and relaxed it. r²SCAN in our DFT code at 500 eV (PAW, Γ point, dipole correction) then relaxed it for up to 12 steps, towards 0.12 eV/Å. Atoms tagged 0 stayed where the potentials put them, and those tagged 2 moved as one body. The undoped stacks' and crystalline oxides' values were calculated beforehand in our DFT code, with the same PAW files. A threshold shift is the vacuum step of a blank, which is the same stack with a layer of HfO₂, less this stack's. The learned potential is poor for open 4f shells, so it melted Y in place of Dy, and only the DFT relaxation tells the two apart. There Dy is trivalent, with its 4f electrons held in the core, so their levels are left out of the gap.", "check_against_measurements": "This method missed its check: for six elements, differences between mean shifts were 0.32 V off, where 0.25 was allowed and predicting no change gives 0.44. That supports a large change's direction, and not its size. The other quantities are unchecked. Measured with Dy alone, in other stacks: about −0.25 V from a 1 nm cap, of which an unknown share reached the interface (Van Elshocht et al., Journal of Vacuum Science and Technology B 27, 209, 2009). No measured shift was compared for Sn.", "limits": "There is no silicon channel, gate metal or fixed charge, and the layer was put at the interface by hand. The potentials have no explicit long-range electrostatics. PET-MAD's energies favour large dipoles more than r²SCAN's do, so it probably exaggerates differences between layers. The slab's free faces can set its gap. The melt's height is fixed by an assumed volume for each oxide, which the added thickness mostly repeats.", "note": "This is one small glass. Its step scatters from glass to glass by 0.6 to 1.2 V, depending on the layer, so only the mean of many is a prediction. A state's shares are as our DFT code divides it among the atoms, and another division would give other shares.", "caution": "Some of these results are doubtful; see the notes after them.", "zero_of_the_shifts": "The blank only adds HfO₂ to HfO₂, which should shift nothing, yet its vacuum step lies 0.26 ± 0.05 V from that of the stack with no layer, for an unknown cause. So the zero of these shifts is unsure by about that much, and those from the blank were mostly more negative than the measured ones. This layer's mean shift is negative from the blank and positive from the stack with no layer, so the calculation doesn't show which way it moves a threshold.", "threshold_shift_of_all_cells_V": {"mean": -0.231, "standard_error": 0.069, "cells": 121, "mean_from_the_stack_with_no_layer": 0.03}, "left_out_of_the_mean_because": "the gap was under 0.2 eV", "r2SCAN": {"vacuum_step_hafnia_less_silica_eV": -1.144, "slab_gap_eV": 0.054, "highest_filled_state_shares": {"Si": 0.01, "O": 0.79, "Hf": 0.02, "Sn": 0.17, "Dy": 0.01}, "lowest_empty_state_shares": {"Si": 0.01, "O": 0.74, "Hf": 0.02, "Sn": 0.22, "Dy": 0.01}, "threshold_shift_V": -0.396, "largest_force_left_eV_per_angstrom": 0.094, "dopants": {"Dy": {"effective_coordination_number": 5.75, "oxygen_bond_angstrom": 2.267, "share_of_its_oxygens_on_Si": 0.26, "share_of_its_oxygens_on_Hf": 0.68}, "Sn": {"effective_coordination_number": 4.28, "oxygen_bond_angstrom": 2.007, "share_of_its_oxygens_on_Si": 0.69, "share_of_its_oxygens_on_Hf": 0.38}}, "Si_O_Si_bridges": 39, "oxygens_on_one_Si": 18, "O_O_bonds": 0}, "structure_from_the_learned_potentials": {"cell_angstrom": [10.5, 10.5, 30.0], "elements": "Si O Si O O O O Si Si Si O Si Si O O O O O Si O O O Si Si O O Si O O Si Si O Si O O O O O Si O O Si O O O O O Si Si O O O O Si Si O O O O O O Si Si O O O O Si O Si O O O Hf Hf O Hf Hf O Hf Hf O O O O O O O O O Hf Hf Hf O O O O O O O Hf Hf Hf Hf O O O O Hf O O O Hf O O Hf O O O O O Hf O O O O O Hf O O O O Hf O Hf Hf Hf Hf O O O O O Hf O O O O Sn O Dy O O O O Sn O O O Sn O Dy O Dy Dy Sn", "tags": "1111100100001101100111010101011000010011100001010010110000011100101110112221112112112111112221111212111212121111121222121121221211121111121112211111111111111111111111", "positions_angstrom": [[6.517, 6.795, 10.151], [0.259, 1.148, 12.64], [2.2, 5.096, 12.089], [0.227, 1.242, 17.589], [7.323, 0.37, 10.23], [4.228, 0.771, 6.33], [3.615, 0.023, 8.685], [0.284, 5.289, 9.993], [8.544, 1.323, 6.446], [1.654, 8.799, 6.95], [7.317, 7.693, 6.427], [6.32, 3.353, 6.482], [8.735, 3.411, 10.934], [7.345, 3.155, 10.221], [10.498, 6.438, 8.871], [6.908, 5.949, 11.474], [9.324, 4.822, 10.467], [3.289, 8.769, 6.781], [4.272, 9.977, 7.3], [6.749, 8.38, 10.468], [2.641, 8.467, 14.7], [9.332, 6.395, 13.669], [1.027, 1.058, 6.161], [5.903, 2.982, 9.543], [3.034, 5.487, 8.347], [5.012, 2.017, 10.495], [7.544, 6.204, 7.07], [0.044, 6.385, 16.238], [8.376, 9.32, 8.31], [4.856, 1.356, 11.996], [4.929, 3.232, 14.459], [3.107, 3.1, 7.456], [0.102, 6.146, 7.292], [7.594, 2.522, 5.898], [7.888, 10.376, 6.03], [9.857, 2.35, 10.508], [9.104, 5.886, 6.763], [1.35, 9.315, 8.492], [3.246, 9.834, 15.462], [9.814, 10.387, 10.223], [1.024, 5.905, 11.279], [2.081, 4.222, 7.991], [1.308, 1.248, 7.767], [0.946, 4.78, 6.984], [2.177, 1.953, 5.383], [8.524, 3.625, 15.178], [8.712, 1.345, 8.09], [6.933, 9.716, 11.361], [7.343, 9.203, 7.03], [6.665, 4.953, 6.49], [5.749, 2.774, 15.738], [1.139, 9.95, 5.903], [8.032, 9.438, 12.495], [4.069, 5.489, 9.633], [8.544, 0.18, 9.214], [5.803, 9.532, 7.422], [6.145, 2.661, 7.961], [0.892, 7.412, 6.642], [7.179, 6.339, 8.649], [8.561, 3.318, 12.559], [1.186, 4.044, 9.361], [0.165, 1.054, 10.981], [2.012, 0.276, 8.878], [4.918, 3.121, 5.645], [3.42, 5.042, 11.032], [10.025, 1.533, 5.801], [1.644, 0.86, 10.334], [9.276, 6.808, 15.268], [5.183, 4.383, 9.369], [3.613, 2.255, 6.156], [4.892, 6.853, 9.79], [0.437, 9.087, 17.023], [1.912, 9.724, 22.768], [8.918, 8.053, 23.898], [0.179, 5.616, 22.29], [0.183, 6.223, 20.317], [8.923, 2.714, 21.641], [9.178, 9.828, 16.657], [8.928, 4.626, 22.795], [1.91, 2.333, 16.9], [5.466, 8.016, 20.17], [7.169, 6.808, 24.026], [4.815, 10.152, 15.343], [7.147, 1.169, 21.483], [5.416, 1.66, 23.472], [5.423, 9.901, 18.813], [7.179, 9.113, 20.456], [5.257, 4.845, 14.17], [3.334, 1.049, 12.423], [3.353, 3.572, 17.578], [3.659, 0.325, 23.305], [7.16, 0.324, 23.317], [5.416, 8.061, 23.892], [5.305, 7.294, 18.266], [3.676, 3.699, 21.232], [8.951, 10.006, 18.814], [1.92, 1.847, 19.714], [3.671, 9.247, 24.608], [2.262, 0.608, 15.238], [8.919, 1.656, 23.488], [0.236, 0.465, 19.521], [5.478, 8.912, 16.809], [3.609, 0.388, 19.506], [3.679, 5.619, 22.288], [3.649, 6.36, 20.358], [1.918, 1.66, 23.47], [7.172, 3.709, 21.269], [1.907, 7.154, 22.091], [5.224, 2.592, 17.654], [3.684, 1.124, 21.479], [1.906, 9.842, 19.198], [5.371, 1.896, 19.694], [1.928, 2.686, 21.617], [5.429, 4.633, 22.785], [1.781, 6.927, 18.408], [0.158, 0.322, 23.315], [5.409, 7.153, 22.086], [3.668, 6.806, 24.029], [8.944, 1.897, 19.726], [0.164, 9.242, 24.617], [0.11, 8.954, 20.552], [7.207, 0.559, 19.48], [7.158, 9.246, 24.617], [5.712, 4.468, 18.153], [1.928, 4.63, 22.787], [0.169, 6.802, 24.035], [3.352, 3.047, 14.78], [7.184, 5.617, 22.288], [0.18, 3.678, 21.267], [3.26, 9.061, 16.966], [7.134, 6.491, 20.313], [5.418, 9.726, 22.756], [1.7, 7.729, 16.488], [3.72, 8.966, 20.539], [10.442, 5.599, 18.339], [8.869, 8.024, 20.175], [5.424, 2.723, 21.66], [1.915, 8.056, 23.897], [0.697, 3.87, 17.608], [9.077, 7.192, 18.4], [0.172, 1.124, 21.495], [8.922, 7.15, 22.09], [8.912, 9.72, 22.771], [1.917, 7.99, 20.182], [9.001, 0.838, 15.393], [7.89, 6.166, 15.75], [5.458, 7.438, 15.41], [3.601, 1.186, 17.623], [9.798, 8.444, 12.873], [5.623, 10.423, 12.017], [7.5, 5.133, 13.6], [1.68, 3.625, 12.462], [0.749, 2.628, 14.991], [7.12, 1.572, 17.735], [7.399, 8.975, 16.91], [2.094, 2.009, 13.603], [8.744, 4.584, 18.343], [2.611, 6.039, 13.324], [5.429, 2.454, 13.093], [9.461, 2.268, 14.12], [3.031, 6.12, 16.27], [9.013, 2.73, 17.304], [9.351, 8.442, 15.049], [7.193, 6.039, 17.877], [3.759, 5.529, 18.284], [3.998, 6.471, 14.603]]}, "structure_after_r2SCAN": {"cell_angstrom": [10.5, 10.5, 30.0], "elements": "Si O Si O O O O Si Si Si O Si Si O O O O O Si O O O Si Si O O Si O O Si Si O Si O O O O O Si O O Si O O O O O Si Si O O O O Si Si O O O O O O Si Si O O O O Si O Si O O O Hf Hf O Hf Hf O Hf Hf O O O O O O O O O Hf Hf Hf O O O O O O O Hf Hf Hf Hf O O O O Hf O O O Hf O O Hf O O O O O Hf O O O O O Hf O O O O Hf O Hf Hf Hf Hf O O O O O Hf O O O O Sn O Dy O O O O Sn O O O Sn O Dy O Dy Dy Sn", "tags": "1111100100001101100111010101011000010011100001010010110000011100101110112221112112112111112221111212111212121111121222121121221211121111121112211111111111111111111111", "positions_angstrom": [[6.492, 6.833, 10.084], [0.216, 1.189, 12.592], [2.084, 5.154, 12.032], [-0.011, 1.319, 17.266], [7.296, 0.416, 10.189], [4.228, 0.771, 6.33], [3.615, 0.023, 8.685], [0.243, 5.269, 9.951], [8.544, 1.323, 6.446], [1.654, 8.799, 6.95], [7.317, 7.693, 6.427], [6.32, 3.353, 6.482], [8.689, 3.39, 10.832], [7.253, 3.124, 10.247], [10.498, 6.438, 8.871], [6.948, 6.052, 11.419], [9.263, 4.785, 10.33], [3.289, 8.769, 6.781], [4.272, 9.977, 7.3], [6.705, 8.431, 10.367], [2.588, 8.658, 14.393], [9.353, 6.533, 13.36], [1.027, 1.058, 6.161], [5.841, 2.983, 9.509], [3.034, 5.487, 8.347], [4.895, 1.971, 10.337], [7.544, 6.204, 7.07], [0.06, 6.501, 15.916], [8.376, 9.32, 8.31], [4.761, 1.389, 11.858], [4.913, 3.386, 14.136], [3.107, 3.1, 7.456], [0.102, 6.146, 7.292], [7.594, 2.522, 5.898], [7.888, 10.376, 6.03], [9.792, 2.308, 10.409], [9.104, 5.886, 6.763], [1.35, 9.315, 8.492], [3.194, 10.021, 15.151], [9.778, 10.344, 10.274], [0.912, 5.965, 11.237], [2.081, 4.222, 7.991], [1.308, 1.248, 7.767], [0.946, 4.78, 6.984], [2.177, 1.953, 5.383], [8.537, 3.793, 15.021], [8.712, 1.345, 8.09], [6.797, 9.765, 11.241], [7.343, 9.203, 7.03], [6.665, 4.953, 6.49], [5.774, 2.983, 15.406], [1.139, 9.95, 5.903], [7.852, 9.496, 12.458], [4.039, 5.51, 9.638], [8.544, 0.18, 9.214], [5.803, 9.532, 7.422], [6.145, 2.661, 7.961], [0.892, 7.412, 6.642], [7.179, 6.339, 8.649], [8.555, 3.374, 12.456], [1.186, 4.043, 9.365], [0.141, 1.067, 10.946], [2.012, 0.276, 8.878], [4.918, 3.121, 5.645], [3.353, 5.105, 11.036], [10.025, 1.533, 5.801], [1.615, 0.87, 10.319], [9.301, 6.933, 14.983], [5.167, 4.411, 9.414], [3.613, 2.255, 6.156], [4.864, 6.876, 9.789], [0.405, 9.209, 16.704], [1.812, 9.956, 22.395], [8.818, 8.285, 23.525], [0.079, 5.848, 21.917], [0.086, 6.49, 19.964], [8.819, 2.967, 21.298], [9.163, 10.007, 16.407], [8.828, 4.859, 22.422], [1.715, 2.449, 16.838], [5.382, 8.23, 19.818], [7.069, 7.04, 23.653], [4.759, 10.362, 15.02], [7.042, 1.443, 21.134], [5.317, 1.893, 23.1], [5.361, 10.103, 18.436], [7.07, 9.349, 20.152], [5.254, 4.998, 13.835], [3.268, 1.108, 12.36], [3.278, 3.665, 17.344], [3.56, 0.558, 22.932], [7.061, 0.557, 22.944], [5.316, 8.294, 23.519], [5.216, 7.493, 17.908], [3.574, 3.963, 20.796], [8.834, 10.157, 18.522], [1.8, 2.069, 19.186], [3.571, 9.48, 24.235], [2.181, 0.774, 15.053], [8.819, 1.889, 23.115], [0.12, 0.613, 19.231], [5.448, 9.105, 16.464], [3.551, 0.586, 19.192], [3.579, 5.852, 21.915], [3.572, 6.644, 20.003], [1.818, 1.893, 23.097], [7.068, 3.961, 20.88], [1.808, 7.386, 21.718], [5.24, 2.795, 17.307], [3.52, 1.401, 21.099], [1.832, 10.067, 18.835], [5.283, 2.084, 19.35], [1.824, 2.938, 21.252], [5.329, 4.866, 22.412], [1.733, 7.106, 18.082], [0.058, 0.555, 22.942], [5.31, 7.385, 21.713], [3.569, 7.038, 23.656], [8.846, 2.081, 19.392], [0.064, 9.475, 24.244], [0.028, 9.18, 20.206], [7.104, 0.764, 19.188], [7.058, 9.478, 24.244], [5.668, 4.668, 17.782], [1.828, 4.863, 22.414], [0.069, 7.034, 23.662], [3.354, 3.277, 14.454], [7.084, 5.85, 21.915], [0.081, 3.928, 20.863], [3.223, 9.258, 16.656], [7.047, 6.746, 19.906], [5.318, 9.958, 22.383], [1.687, 7.877, 16.166], [3.652, 9.226, 20.198], [10.362, 5.823, 18.052], [8.769, 8.252, 19.811], [5.326, 2.978, 21.31], [1.815, 8.288, 23.524], [0.588, 4.031, 17.43], [9.027, 7.429, 18.018], [0.131, 1.394, 21.126], [8.822, 7.382, 21.717], [8.812, 9.952, 22.398], [1.851, 8.221, 19.828], [8.849, 0.9, 15.051], [7.889, 6.34, 15.415], [5.433, 7.627, 15.048], [3.602, 1.396, 17.274], [9.539, 8.506, 12.655], [5.494, 10.431, 11.906], [7.481, 5.186, 13.417], [1.504, 3.684, 12.33], [0.708, 2.791, 14.901], [7.039, 1.746, 17.416], [7.374, 9.095, 16.537], [2.043, 2.14, 13.489], [8.654, 4.838, 18.079], [2.459, 6.096, 13.281], [5.422, 2.545, 12.828], [9.462, 2.401, 13.991], [3.082, 6.287, 16.027], [8.898, 2.951, 17.123], [9.395, 8.576, 14.724], [7.126, 6.292, 17.538], [3.712, 5.684, 18.034], [4.007, 6.571, 14.323]]}, "notes_on_the_results": {"known_limit": "Where our DFT code holds a lanthanide's 4f shell in the core, it uses pslibrary's PAW files with an added f projector. That projector was set by agreement with VASP, so a repeat in VASP isn't wholly independent. "}, "run_times": ["melt and quench of 2 cells with the learned potential PET-MAD, 64 runs (166 atoms): 2,540 to 7,335 s each on 4 vCPUs (AMD EPYC, Intel Xeon).", "r²SCAN relaxation in our DFT code, 127 runs (166 atoms): 110 to 2,167 s each on 16 vCPUs (AMD EPYC, Intel Xeon).", "HSE06 single point in our DFT code, 3 runs (166 atoms): 571 to 743 s each on 16 vCPUs (AMD EPYC)."]}